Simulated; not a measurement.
{"formula": "Y2PtAl3", "space_group": "P6_3/mmc", "property": "optical response and colour of a metal", "method": {"name": "r²SCAN", "program": "dft", "known_error": "In our tests on 21 metals, its reflectance near 633 nm missed the measured one by 4 percentage points in the median, but by 19 to 28 in copper, TiN and AuAl₂, and in an earlier test by 38 in VN."}, "notes": ["The spectrum is that of independent particles, without local fields or spin–orbit coupling. The free electrons' damping isn't calculated, but taken as 0.1 eV. The transitions between bands are smeared by 0.1 eV, and their lifetimes, which would smooth peaks and dips, are left out.", "A reflectance is a flat surface's at normal incidence, and the colour is that of its mirror reflection in daylight. They and ε are means over polarisations. The film is free-standing and has that mean ε, and the sunlight is AM1.5G. The sphere is far smaller than the wavelength, and a value for a range is a mean over photon energy. The dip is the lowest clear local minimum from 390 to 750 nm, and its place is only rough.", "The lowest plasmon is taken as the first energy at which ε₁ rises through zero with an ε₂ under 2, or under 5 if that zero is sharp. The strongest peak of energy loss can lie far higher. Over 8 eV ε₁ often grazes zero, so the plasmon can be many eV wide, and another zero could have counted. Its energy hasn't been tested against measurement."], "caution": "The crystal's structure or ground state is in some doubt; see the notes after the results.", "structure": {"cell": {"a": 5.531, "c": 8.741}, "sites": [["Y", "4f", "1/3", "2/3", 0.0636], ["Pt", "2a", 0, 0, 0], ["Al", "6h", 0.8338, 0.6676, 0.25]], "relaxed_in": "r²SCAN", "starting_structure": "a calculated one from the Alexandria database"}, "values": {"unscreened_plasma_energy_of_free_electrons_eV": 3.52, "least_unscreened_plasma_energy_over_polarisations_eV": 2.84, "polarisation_of_plasmon_and_onset": "along c", "lowest_plasmon_eV": 15.38, "interband_onset_eV": null, "reflectance_percent": {"450 nm": 45, "550 nm": 55, "633 nm": 49, "650 nm": 47}, "permittivity_at_633_nm": {"ε1": 7.7, "ε2": 20}, "dip_in_reflectance": {"wavelength_nm": 720, "reflectance_percent": 43}, "interband_ε2": {"0.5 eV": 61, "0.75 eV": 42, "1 eV": 23, "1.25 eV": 19, "1.5 eV": 15, "2 eV": 21, "3 eV": 13, "5 eV": 9.1}, "colour_CIELAB": {"L*": 78, "a*": -6, "b*": 7, "C*": 9}, "sunlight_absorbed_by_an_opaque_piece_percent": 46, "daylight_through_a_10_nm_film_percent": 23, "width_of_hyperbolic_range_eV": 0.0, "absorption_of_a_small_sphere_in_water_um2_per_um3": {"400 to 700 nm": 16, "700 to 1350 nm": 7.5}, "mean_interband_ε2_from_800_to_2500_nm": 29}, "ground_state": {"method": "r²SCAN", "program": "dft", "energy_above_hull_meV_per_atom": 47, "magnetic_order": "none", "kind_of_order_is_decided_in_this_method": false}, "notes_on_the_results": {"notes": ["The free electrons' plasma energy is 3.52 eV (2.8 across c and 4.6 along c). The plasmon is given for light polarised along c, where the crystal conducts best. That polarisation's ε₁ first rises through zero at 1.58 eV, but with an ε₂ of 13 that is too damped to count as a plasmon. The lowest zero that is sharp, or has little loss, is the plasmon at 15.38 eV.", "Up to 8 eV, the mean ε₂ of the transitions between bands has a local peak of 21 at 2.1 eV. For light polarised along c, the ε₂ of the transitions between bands is already over 1 at 0.3 eV, the lowest energy that is looked at, so no onset is given. A clear window, in which it stays under 1 just above the plasmon, is looked for only where the plasmon lies under 5 eV.", "At 633 nm, depending on the polarisation, it reflects 47% across c and 53% along c, a contrast of 6 points.", "Between 0.5 and 5 eV, a small sphere of it in water absorbs with its most prominent peak at 1.57 eV, where its cross-section for each volume is 11 μm² per μm³ and ε is −0.32 + 13i for the polarisation that absorbs most. By 5 eV that cross-section has risen further, to 56. The sphere's plasmon needs ε₁ near −3.5 and a small ε₂.", "From 3.48 eV to 4.14 eV, ε₁ is negative for one polarisation and positive for another, and that is the widest of several such stretches. But to count as hyperbolic it has to be larger in size than ε₂ in both, and no such range is 0.05 eV wide. Within that stretch it comes nearest at 3.69 eV, where ε is 1.4 + 12i across c and −1.4 + 12i along c.", "The remaining notes are on the crystal's structure and ground state.", "The magnetic order is undecided, since the lowest states are too close to rank with confidence."]}, "run_times": {"this_property": ["r²SCAN single point with independent-particle optics (12 atoms, 320 k-points, 149 bands, k·p interpolation between the k-points): 3.0 min on 4 vCPUs (Intel Xeon)."]}}